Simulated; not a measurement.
{"material": "amorphous Ge₃₅Sb₁₆Se₄₉", "family": "selector and phase-change alloys", "design": {"base": "Se", "second": "Sb", "second_percent": 16, "third": "Ge", "third_percent": 35, "fourth": null, "fourth_percent": 0}, "nominal_atomic_percent": {"Ge": 35.0, "Sb": 16.0, "Se": 49.0}, "method": "A learned potential (a NEP) cooled 6 melts of about 100 atoms (starting temperature 1200 K) at 0.7 K/ps, under 0.3 GPa, and another, PET-MAD, annealed them. r²SCAN+rVV10 then relaxed each glass's atoms and volume at 0 K. The melts were cooled under a load, which was chosen to bring six trial glasses near their measured densities. So fast a quench leaves more disorder than a real glass has, and the composition may really crystallise or unmix. VASP then calculated the cells in r²SCAN+rVV10 at one k-point, without spin. A cell counts as relaxed if no force is over 0.15 eV/Å. A learned potential proposes how the ions follow a strain or a field, and directions in which it slides are pinned. That can leave one cell's modulus a fifth too high. The moduli are Voigt's averages, an upper bound. Neighbours are counted within 0.4 Å of the sum of their covalent radii but not across four-membered rings, and their means are over the atoms. The mean bond length averages each kind of bond's median. The formation energy is from the elements' crystals and molecules, whose runs had their own cutoff and k-meshes, with no correction. The electrons' responses are plain r²SCAN's. The spectrum is of independent electrons on a finer mesh, with the empty bands raised by HSE06's shift. Tauc's line is fitted where α is 100,000 to 400,000 per cm. The index is at 1550 nm, from that spectrum alone. The index leaves out the defects' absorption, below the Tauc gap or under 0.25 eV in r²SCAN. From that cut up to the foot of the range of Tauc's fit, or to 0.2 eV above the cut if that is higher, ε₂ is capped by a curve of Tauc's form, (1 − cut/E)², which is scaled to meet the spectrum there, so that ε₂ falls to zero with no step. That shape is a choice. The index's standard error holds the cut and the cap still. A nearly gapless cell's index can be a fifth from the others'.", "check_against_measurements": {"summary": "Against measurements on chalcogenide films and glasses, this method's mean error, and its root-mean-square error in a change, were: density 3% low and 4% (32 cases, and 1 with no value); Young's modulus 14% low and 20% (32 cases); index 7% high and 11% (18 cases); dielectric constant κ 4% high and 24% (8 cases, and 2 with no value); Tauc gap 22% low and 29% (27 cases). Over amorphous materials of all sorts, they were 1% high and 2% for 50 bond lengths, and 1% high and 13% for 53 coordination numbers. Between like materials the Tauc gap did no better than predicting no change. There were too few cases to judge dielectric constant κ. No formation energy or thermal conductivity was compared. The check didn't have the cap on the spectrum, so the errors with that are untested.", "properties": {"density": {"bar": "met", "least_change_taken_as_resolved": "10%"}, "Young's modulus": {"bar": "missed, with an error in a change of 20%, against a bar of 13% and 44% for predicting no change", "least_change_taken_as_resolved": "22%"}, "refractive index": {"bar": "missed, with an error in a change of 11%, against a bar of 3.5% and 22% for predicting no change", "least_change_taken_as_resolved": "13%"}, "mean bond length": {"bar": "missed, with an error in a change of 2.7% among films, against a bar of 2% and 22% for predicting no change", "least_change_taken_as_resolved": "4%"}, "mean coordination number": {"bar": "missed, with an error in a change of 13% (15% among films), against a bar of 10% and 69% for predicting no change", "least_change_taken_as_resolved": "17%"}}, "failed": {"Tauc gap, between like materials": "an error in a change of 29%, against a bar of 9% and 24% for predicting no change"}}, "density_g_per_cm3": {"mean": 4.957, "standard_error": 0.021, "cells": 6}, "youngs_modulus_gpa": null, "refractive_index": {"mean": 3.608, "standard_error": 0.049, "cells": 4}, "static_dielectric_constant": {"mean": 20.75, "standard_error": 1.26, "cells": 2}, "tauc_gap_ev": {"mean": 0.788, "standard_error": 0.033, "cells": 4}, "mean_coordination": {"mean": 2.897, "standard_error": 0.01, "cells": 6}, "mean_bond_length_angstrom": {"mean": 2.535, "standard_error": 0.003, "cells": 6}, "formation_energy_ev_per_atom": {"mean": -0.115, "standard_error": 0.002, "cells": 6}, "reuss_lower_bound_on_youngs_modulus_gpa": null, "neighbours": {"Ge": {"Ge": {"number": 0.705, "median_distance_angstrom": 2.551}, "Sb": {"number": 0.395, "median_distance_angstrom": 2.717}, "Se": {"number": 2.51, "median_distance_angstrom": 2.444}}, "Sb": {"Ge": {"number": 0.865, "median_distance_angstrom": 2.717}, "Sb": {"number": 0.812, "median_distance_angstrom": 2.918}, "Se": {"number": 1.521, "median_distance_angstrom": 2.649}}, "Se": {"Ge": {"number": 1.793, "median_distance_angstrom": 2.444}, "Sb": {"number": 0.497, "median_distance_angstrom": 2.649}}}, "spectrum": {"note": "Near and below the gap it includes the defect states that so fast a quench leaves. There one cell's transition can dominate, and so coarse a mesh can exaggerate it.", "photon_energy_ev": [0.3, 0.8, 1.3, 1.8, 2.3, 2.8, 3.3, 3.8], "epsilon_2": [0.0, 3.702, 4.148, 6.52, 9.0, 10.654, 11.439, 11.985]}, "each_cells_hse06_gap_between_levels_at_gamma_ev": [0.749, 0.872, 0.814, 0.936], "hse06_shift_of_the_spectrum_ev": 0.338, "each_cells_refractive_index": [3.557, 3.725, 3.644, 3.501], "notes_on_the_results": {"why_null": "Values of youngs_modulus_gpa and reuss_lower_bound_on_youngs_modulus_gpa that aren't known to be sound are left out.", "remarks": ["Cell 1 gave no response to a field. Its ε∞ was very uneven or far too large, as a level in the gap can make it, and is left out.", "Cell 2 gave no response to a field. Its gap in r²SCAN is under 0.25 eV on the spectrum's finer mesh, which is too narrow for a finite field, and its response is left out.", "HSE06's highest filled and lowest empty levels at Γ may be a defect's.", "HSE06's shift is how much further apart it puts the six levels on each side of the gap, on average, than r²SCAN does.", "Tauc's line is fitted to the cells' mean r²SCAN spectrum of independent electrons, raised by HSE06's shift, where α is 100,000 to 400,000 cm⁻¹.", "The cells that have a spectrum have a mean density of 4.943 g/cm³.", "These cells' mean spectrum absorbs at the index's wavelength (α is about 40,000 cm⁻¹, before any cap), so that figure is the real part.", "The index depends on the place and the shape of its cut. With a linear ramp from 0.2 eV below the cut to 0.2 eV above it, in place of the cap, it would be 3.745."]}, "run_times": ["melt and quench on a learned NEP in LAMMPS, and an anneal on PET-MAD-S 1.6, 6 runs (100 atoms): 1,960 to 2,029 s each on 4 vCPUs (AMD EPYC).", "r²SCAN+rVV10 relaxation in VASP, 6 runs (100 atoms): 425 to 1,549 s each on 16 vCPUs (AMD EPYC, Intel Xeon).", "r²SCAN response to a field in VASP, 4 runs (100 atoms): 2,397 to 3,799 s each on 16 vCPUs (AMD EPYC).", "r²SCAN+rVV10 force constants in VASP, 4 runs (100 atoms): 530 to 875 s each on 16 vCPUs (AMD EPYC).", "r²SCAN+rVV10 elastic constants in VASP, 6 runs (100 atoms): 882 to 1,385 s each on 16 vCPUs (AMD EPYC, Intel Xeon).", "HSE06 levels in VASP, 4 runs (100 atoms): 187 to 268 s each on 16 vCPUs (AMD EPYC).", "r²SCAN optical spectrum in VASP, 4 runs (100 atoms): 380 to 722 s each on 16 vCPUs (AMD EPYC)."]}